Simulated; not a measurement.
{"formula": "Cd2GeSiAs4", "space_group": "I-4", "property": "point defect", "of": {"defect": "Al on Si's site"}, "method": {"name": "HSE06 supercell at one k-point, with the atoms held where r²SCAN+rVV10 left them after a search in PBEsol, and corrected for its size", "program": "VASP 6.6.1, with our DFT code for the band gap and the permittivities, and pydefect 0.10.1 for the correction", "known_error": "Only two deep acceptors' levels were checked, which were 0.06 and 0.13 eV deeper than measured."}, "notes": ["Charges from +1 to −1 were calculated, in a supercell of 48 atoms whose images lie 10.9 Å apart. There, at one mean-value k-point, away from Γ, VASP relaxed eight defect structures with PBEsol, and then, with r²SCAN+rVV10, the best at each charge that the defect held. A relaxation stops, often at its first step in the second functional, once it is predicted to gain under 4 meV more in the first or 8 meV in the second, and that gain is counted. One that runs out of steps may have up to 50 meV left. The size correction (after Kumagai and Oba) uses a static permittivity of 14.9 to 15.0 by axis.", "Only the nearest neighbours are listed, so longer bonds may be left out.", "A shallow level's depth isn't the hybrid's own, since the model takes its mass and permittivity from the study in r²SCAN."], "caution": "The crystal's structure or ground state is in some doubt; see the notes after the results.", "values": {"host_band_gap_eV": 1.01, "stable_charges": [0, -1], "transition_levels": [{"charges": "0/-1", "above_valence_band_eV": 0.02, "below_conduction_band_eV": 0.99, "kind": "shallow acceptor"}]}, "structure": {"cell": {"a": 5.927, "c": 11.061}, "sites": [["Cd", "2a", 0, 0, 0], ["Cd", "2c", 0, 0.5, 0.25], ["Ge", "2b", 0, 0, 0.5], ["Si", "2d", 0, 0.5, 0.75], ["As", "8g", 0.2158, 0.2557, 0.6278]], "relaxed_in": "r²SCAN+rVV10", "starting_structure": "a calculated one from the Open Quantum Materials Database"}, "ground_state": {"method": "r²SCAN+rVV10", "program": "our DFT code", "energy_above_hull_meV_per_atom": 0, "magnetic_order": "none"}, "notes_on_the_results": {"notes": ["VASP then ran HSE06 on two of the defect's structures and on the perfect cell, with the atoms held. Those are the states that were stable in r²SCAN or might become so, and the hybrid hasn't tested any other charge. The valence-band top is the perfect cell's highest level, moved by r²SCAN's step from its k-point to the true top, and the gap of 1.0 eV is HSE06's by our DFT code.", "As the Fermi level rises through the gap, the defect's charge goes from 0 to −1. (0/−1) is shallow: no deeper state of its hole was found, and a hydrogen-like model with a calculated band mass of 0.27 free-electron masses binds it by roughly 0.016 eV. No positive state was found to be stable in the gap.", "Counting from the valence-band top, the study from r²SCAN+rVV10's energies, in the same gap, has (0/−1) shallow, about 0.016 eV from the valence-band top by a hydrogen-like model.", "At a charge of −1, it has 4 As at 2.42 Å, where Si had 4 As at 2.36 Å.", "The remaining notes are on the crystal's structure and ground state.", "At its size, the gap in r²SCAN+rVV10 is typically 20 to 40% too narrow, by our tests, and can be under half the real one."]}, "run_times": {"this_property": ["Our DFT code, r²SCAN single point, 2 runs (8 atoms): 8 s (4×4×4 k-mesh) and 16 s (200 k-points) on 4 vCPUs (AMD EPYC).", "Our DFT code, r²SCAN single point with band energies, 3 runs (8 atoms): from 13 s (128 k-points, bands at 3 k-points) to 30 s (128 k-points, bands at 97 k-points) on 4 vCPUs (AMD EPYC), summing to 56 s.", "Our DFT code, HSE06 single point with band energies (8 atoms, 75 k-points, bands at 2 k-points): 71 s on 16 vCPUs (AMD EPYC).", "Our DFT code, r²SCAN DFPT Γ-point phonons, permittivity and Born charges with their ground state (8 atoms, 200 k-points, further k-points of its own for the field's response): 2.4 min on 16 vCPUs (AMD EPYC).", "pydefect, finite-size charge corrections, 9 runs: 2 to 3 s each on 4 vCPUs (AMD EPYC), summing to 21 s.", "Its runs, timed or not, include those on the perfect crystal, and the semilocal search for the defect's structures."]}}